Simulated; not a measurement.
{"formula": "MoO3", "space_group": "P6_3/m", "property": "point defect", "of": {"defect": "S on O's site", "site": ["O", "6h", 0.0141, 0.2818, 0.25]}, "method": {"name": "HSE06 supercell at one k-point, with the atoms held where r²SCAN left them after a search in PBEsol, and corrected for its size", "program": "VASP 6.6.1, with our DFT code for the band gap and the permittivities, and pydefect 0.10.1 for the correction"}, "notes": ["VASP then ran HSE06 on six of the defect's structures and on the perfect cell, with the atoms held. Those are the states that were stable in r²SCAN or might become so, and the hybrid hasn't tested any other charge. The valence-band top is the perfect cell's highest level, moved by r²SCAN's step from its k-point to the true top, and the gap of 4.3 eV is HSE06's by our DFT code.", "No charge more positive than +4 was calculated, though it may reach one, so a level may be missing. An electron that might trap itself beside it wasn't sought. Only the nearest neighbours are listed, so longer bonds may be left out.", "In such a compound of Mo, HSE06's gap may be too wide as well as too narrow, and the levels' depths err with it.", "The remaining notes are on the crystal's structure and ground state.", "In a wide-gap oxide of Ti, V, Nb, Ta, Mo or W, the gap in r²SCAN is typically 0 to 15% below the measured edge of absorption, by our tests."], "caution": "Some of these results are doubtful; see the notes after them.", "values": {"host_band_gap_eV": 4.32, "stable_charges": [4, 3, 2, 0], "further_charges_may_be_stable": true, "transition_levels": [{"charges": "+4/+3", "above_valence_band_eV": 1.79, "below_conduction_band_eV": 2.53}, {"charges": "+3/+2", "above_valence_band_eV": 2.11, "below_conduction_band_eV": 2.22}, {"charges": "+2/0", "above_valence_band_eV": 2.12, "below_conduction_band_eV": 2.2}]}, "structure": {"cell": {"a": 10.745, "c": 3.692}, "sites": [["Mo", "6h", 0.1086, 0.461, 0.25], ["O", "6h", 0.0141, 0.2818, 0.25], ["O", "6h", 0.2153, 0.7155, 0.25], ["O", "6h", 0.5013, 0.422, 0.25]], "relaxed_in": "r²SCAN", "starting_structure": "a calculated one from the Open Quantum Materials Database"}, "ground_state": {"method": "r²SCAN", "program": "our DFT code", "energy_above_hull_meV_per_atom": 45, "magnetic_order": "none"}, "notes_on_the_results": {"notes": ["Charges from +4 to −2 were calculated, in a supercell of 72 atoms whose images lie 10.7 Å apart. There, at one mean-value k-point, away from Γ, VASP relaxed 23 defect structures with PBEsol, and then, with r²SCAN, the best at each charge that the defect held. A relaxation stops, often at its first step in the second functional, once it is predicted to gain under 4 meV more in the first or 8 meV in the second, and that gain is counted. One that runs out of steps may have up to 50 meV left. The size correction (after Kumagai and Oba) uses a static permittivity of 7.7 to 15.1 by axis. Of three sites it is on the one that is lowest at a charge of 0, by 0.97 and 1.49 eV in PBEsol. Its other charges were started only there, and on another site its levels may differ.", "As the Fermi level rises through the gap, the defect's charge goes from +4 to +3, then +2, then 0. (+4/+3) lies 1.79 eV above the valence-band top and 2.53 eV below the conduction-band bottom. (+3/+2) lies 2.11 eV above the valence-band top and 2.22 eV below the conduction-band bottom. (+2/0) lies 2.12 eV above the valence-band top and 2.20 eV below the conduction-band bottom. It takes more than one electron at once (negative U), and there the charge +1 lies 0.23 eV higher. No negative state was found to be stable in the gap.", "Counting from the valence-band top, the study from r²SCAN's energies, in the same gap, has (+4/+2) at 1.83 eV; (+2/0) at 2.05 eV.", "At a charge of 0, it has 1 Mo at 2.09 Å, where O had 1 Mo at 1.67 Å, and lies 0.5 Å off the site. At a charge of +2, it has 1 O at 1.63 Å, where O had 1 Mo at 1.67 Å (of which 1 Mo is now 2.37 Å away), and lies 0.9 Å off the site, and one O atom has moved 0.8 Å towards the defect's site. At a charge of +3, with one unpaired electron and 72% of the atoms' spin on two Mo, it has 2 O at 1.60 Å, where O had 1 Mo at 1.67 Å (of which 1 Mo is now 2.67 Å away), and lies 1.1 Å off the site, and 2 O atoms have moved 0.7 Å towards the defect's site. At a charge of +4, it has 2 O at 1.60 Å, where O had 1 Mo at 1.67 Å (of which 1 Mo is now 2.64 Å away), and lies 1.1 Å off the site, and 2 O atoms have moved 0.7 Å towards the defect's site.", "At a charge of +1, HSE06 leaves a force of 1.6 eV/Å, net of any in the perfect cell, on an atom of a localised state that misses being stable by 0.23 eV, so that state might gain up to some tenths of an eV by relaxing.", "The remaining notes are on the crystal's structure and ground state.", "The crystal lies 45 meV per atom above another structure of this formula, one from the Materials Project in space group P2_1/c.", "Another structure of this formula, a measured one (COD 9014987) in space group Pnma, lies 17 meV per atom below the crystal."], "on_the_method": {"known_error": "This sort of defect wasn't checked systematically, but donors' levels deeper than 0.1 eV were 0.3 eV from measured ones on average, and anion vacancies' 0.5 eV."}}, "run_times": {"this_property": ["Our DFT code, r²SCAN single point (24 atoms, 54 k-points): 16 s on 4 vCPUs (Intel Xeon).", "Our DFT code, HSE06 single point with band energies, 2 runs (24 atoms, 20 k-points): 56 s (bands at 1 k-point) and 1.8 min (bands at 2 k-points) on 16 vCPUs (Intel Xeon).", "Our DFT code, r²SCAN single point with band energies (24 atoms, 72 k-points, bands at 4 k-points): 12 s on 4 vCPUs (Intel Xeon).", "Our DFT code, r²SCAN DFPT Γ-point phonons, permittivity and Born charges with their ground state (24 atoms, 54 k-points, further k-points of its own for the field's response): 58 s on 16 vCPUs (AMD EPYC).", "pydefect, finite-size charge corrections, 33 runs: 2 to 5 s each on 4 vCPUs, summing to 85 s.", "Its runs, timed or not, include those on the perfect crystal, and the semilocal search for the defect's structures."]}}